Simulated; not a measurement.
{"material": "amorphous Si oxynitride with 59% N", "nominal_atomic_percent": {"N": 35.81, "O": 24.89, "Si": 39.3}, "how_its_cells_were_made": "The learned potential PET-MAD-S 1.6 cooled 6 melts of about 100 atoms (starting temperature 3600 to 4300 K) at 80 to 95 K/ps, with its pressure corrected to DFT's, to 45% of their starting temperature, and then to 300 K in a few ps. VASP, in r²SCAN+rVV10 without spin, then relaxed each glass's atoms and volume at 0 K. Springs kept the hot anions from pairing. So fast a quench leaves more disorder than a real glass has, and the composition may really crystallise or unmix.", "cell": "Number 5 of 6. One cell's values scatter about the glass's.", "atoms_in_the_cell": {"N": 36, "O": 26, "Si": 40}, "structure": {"method": "A learned potential's quench, last relaxed in r²SCAN+rVV10 by our DFT code.", "cubic_cell_side_angstrom": 10.559, "positions_angstrom": {"N": [[2.39, 8.02, 4.3], [2.65, 0.2, 8.55], [8.97, 9.29, 9.06], [2.65, 3.47, 8.88], [10.02, 4.15, 5.38], [8.14, 8.4, 1.15], [7.41, 8.58, 6.58], [5.09, 7.19, 7.43], [6.84, 1.78, 2.11], [4.11, 3.63, 0.75], [1.04, 6.39, 6.33], [1.05, 6.04, 3.63], [9.37, 7.03, 7.54], [7.3, 7.04, 8.93], [6.14, 6.26, 5.34], [10.03, 9.3, 5.92], [7.5, 0.54, 10.38], [2.06, 3.73, 6.22], [9.72, 5.72, 1.76], [0.97, 8.59, 8.14], [10.44, 3.49, 2.71], [5.1, 7.04, 0.02], [6.46, 6.82, 2.63], [2.74, 7.71, 1.54], [0.67, 10.04, 10.52], [8.47, 2.43, 4.1], [9.58, 0.81, 1.87], [4.19, 1.06, 2.08], [2.74, 5.93, 9.84], [8.69, 3.08, 0.6], [0.11, 8.45, 2.27], [4.92, 4.3, 7.19], [4.78, 1.33, 9.72], [7.24, 2.66, 6.39], [6.24, 9.24, 9.42], [5.68, 0.65, 7.49]], "O": [[3.64, 2.02, 6.79], [6.14, 9.69, 2.58], [1.51, 0.82, 6.17], [9.64, 1.61, 6.5], [3.46, 8.4, 9.34], [7.62, 4.95, 7.24], [2.37, 1.56, 0.33], [10.33, 7.44, 10.35], [6.76, 4.94, 0.67], [5.14, 8.73, 5.09], [8.06, 8.56, 3.95], [1.61, 0.12, 2.46], [0.51, 1.83, 9.07], [5.85, 1.5, 4.38], [6.37, 4.19, 3.62], [7.69, 0.18, 5.39], [10.55, 0.92, 4.23], [8.8, 4.98, 9.56], [0.16, 4.28, 7.99], [3.48, 5.85, 5.49], [3.15, 9.04, 6.64], [0.66, 3.98, 0.04], [3.54, 10.43, 4.32], [2.56, 2.12, 4.07], [8.55, 5.67, 4.03], [6.75, 3.36, 9.09]], "Si": [[7.77, 9.38, 10.3], [1.55, 0.76, 9.77], [6.04, 6.26, 1.1], [6.94, 2.69, 3.55], [8.92, 2.87, 5.7], [0.92, 3.4, 9.11], [2.28, 2.13, 5.65], [9.71, 7.36, 1.29], [6.94, 5.72, 3.95], [10.1, 5.08, 3.55], [6.58, 3.76, 7.5], [8.19, 8.2, 8.03], [8.39, 5.89, 8.3], [10.05, 4.12, 1.17], [6.15, 0.4, 9.3], [7.18, 8.42, 2.59], [2.05, 6.48, 4.95], [3.95, 1.98, 0.59], [2.89, 0.78, 3.14], [3.34, 3.64, 7.36], [8.37, 9.26, 5.38], [5.67, 7.62, 9.05], [6.01, 7.81, 6.1], [10.56, 8.82, 9.52], [7.68, 4.04, 10.24], [4.83, 5.82, 6.38], [0.16, 7.77, 6.87], [6.55, 1.13, 6.04], [2.59, 9.1, 8.15], [3.22, 4.45, 10.23], [9.85, 1.95, 3.18], [5.7, 0.67, 2.72], [0.3, 10.1, 1.68], [3.3, 7.27, 0.08], [10.53, 0.44, 5.78], [0.61, 4.69, 6.48], [8.21, 1.5, 1.04], [3.52, 9.0, 5.05], [4.08, 1.02, 8.15], [1.62, 7.58, 2.73]]}}, "density": {"method": "The volume that VASP's r²SCAN+rVV10 gave after the learned potential's quench.", "known_error": "It was 4% from the measured density (root mean square) in 45 oxide glasses and dense films.", "g_per_cm3": 2.88}, "thermal_conductivity": {"method": "Calculated by the harmonic theory of Allen and Feldman, in r²SCAN+rVV10 without spin, by our plane-wave PAW DFT code. That relaxed the cell's atoms again at its volume, to 0.003 eV/Å, and found its force constants by perturbation theory, at 500 eV and Γ. They were interpolated to 4×4×4 wavevectors, with the long-ranged forces of the Born charges. A mode's diffusivity sums its couplings to the others by the heat flux, and we gave that sum's delta function a Gaussian's standard deviation of 1.7 meV, which is four spacings of the lower half of the modes. The modes have Bose–Einstein statistics, and the structure is frozen at every temperature. Anharmonicity, the long free paths of sound waves, any electrons' heat and a film's interfaces are left out.", "known_error": "It usually reads low, and it failed its check on films. For about 55 bulk oxide glasses at room temperature, it gave a median 0.8 of the measured value, and 0.65 to 1.1 for eight in ten. About a quarter of those were measured as diffusivities, which we multiplied by our own heat capacities. For 19 oxide and nitride films the median was 0.8 too, but that range was 0.5 to 1.6, and it predicted the changes between one laboratory's films no better than assuming none. In–Zn and In–Ga–Zn oxides read 0.45 to 0.75, and no oxide of Hf or Zr could be checked. Other temperatures are nearly unchecked, and the cold values can be much lower still, as Si₃N₄'s was at 100 K.", "cautions": ["Some of these results are doubtful; see the notes after them."], "at_300_k_w_per_m_k": 1.27, "along_x_y_and_z_at_300_k_w_per_m_k": [1.23, 1.24, 1.33], "by_temperature_w_per_m_k": {"100 K": 0.492, "150 K": 0.774, "200 K": 0.987, "250 K": 1.15, "300 K": 1.27, "400 K": 1.43, "500 K": 1.53, "600 K": 1.6}, "notes_on_the_results": {"cautions": ["In this cell, halving or doubling the Gaussian changes the value at 100 K by 12%."]}}, "dielectric_response": {"method": "Perturbation theory in r²SCAN+rVV10 by our DFT code, on a shifted 2×2×2 mesh, with the ions' part from the harmonic modes at Γ. One soft mode can dominate that part in a cell.", "known_error": "These weren't themselves checked against measurements. In 356 oxide cells both constants were a median 2% above those of a method in VASP, whose static constant erred by about 25% against measured oxides. That one was 1.6 to 1.8 times too high for five of nine films with much La or Zr, and only 0.4 to 0.6 of the four highest measured constants, those of Nb₂O₅, SrTa₂O₆, LaLuO₃ and a bismuth borate.", "electronic_dielectric_constant": 3.41, "static_dielectric_constant": 7.28, "mean_born_charges_e": {"N": -2.28, "O": -1.94, "Si": 3.31}}, "run_times": ["r²SCAN+rVV10 relaxation, perturbation theory with a field and Allen–Feldman sums in our DFT code (102 atoms): 326 s on 16 vCPUs (AMD EPYC)."]}